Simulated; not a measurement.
{"step": "RuCl4* + Si* → RuCl3* + SiCl*", "covered_by": "Si*, 12 in the cell, or 11.8 a nm²", "face": "Ru(0001)", "about": "Part of a network of reactions for the thermal atomic layer deposition of Ru on itself. The slab was cut from the crystal at rev-vdW-DF2's lattice (a = 2.711, c = 4.276 Å), and is 6.4 Å thick, with its lowest 50% of atoms held. In rev-vdW-DF2's tests of this slab with Cl, CO and an adatom, a finer k-mesh than the energies' moved an energy of adsorption by up to 0.01 eV (0.5%), a wider cell (where the site was the same) by 0.01 eV (0.6%), and more held layers by 0.07 eV (3.3%), where the percentages are of those energies' mean size.", "method": "Plane-wave PAW DFT in our DFT code. rev-vdW-DF2 made the structures and vibrations, from starts that learned potentials proposed, and r²SCAN+rVV10, optB88-vdW and RPBE are single points on those structures. optB88-vdW is close kin to rev-vdW-DF2, so their agreement shows little. RPBE has no dispersion, so it binds large fragments too weakly, to the slab and to each other. A star marks what is adsorbed. Energies are electronic, with no zero-point energy unless they say so. PET-MAD ran with D3 dispersion. The slab is Ru64, with its lowest 32 atoms held, in a cell of 1.02 nm² by 25 Å, with a dipole correction. Its k-mesh is 2×2 shifted for structures and 3×3 shifted for energies, which are extrapolated from a Gaussian smearing of 0.2 eV. Each energy had a search for lower electronic states. rev-vdW-DF2's also tested for a magnet, and the other methods have spin only where it found one. In a bond or a structure the slab's atoms are marked (s) and the layer's (l), and z is from the slab's highest atom under the layer alone. Atoms count as bonded within 1.22 times the sum of their covalent radii plus 0.1 Å, and hollows of different stacking aren't told apart. Wavenumbers are with the slab held still, so by the reduced mass the stretch of a bond to one of its atoms is too low, by up to about half where that atom is much the lighter. The layer is held still too, so the stretch of a heavy atom's bond to one of its light atoms can be several times too low. The layer serves as the surface. Its atoms stay near their places in the lowest arrangement found in which all touch the slab, and none of the slab's moves by over about 1.8 Å. Each energy is taken against that layer alone. Whatever the equation names is added to the whole layer. Whether such a layer would form, or last at a process's temperature, isn't tested here. Each reactant and product is at its lowest found, in a cell of its own with the whole layer.", "the_layer_alone_in_rev-vdW-DF2": {"copies_by_their_bonds": {"Si to 3 Ru": 12}, "contacts_of_bonding_length_between_copies": {"Si–Si": 16}}, "search": "The learned potential PET-MAD began 18 scans and 40 guesses with the bonds half made, and refined the lowest. DFT tried 3 of its lowest paths, and a lower one may exist. Moves between sites are taken to be faster than the step.", "known_errors": ["Against 15 barriers of small molecules on Ru, Rh, Ir and NiAl, derived from measurements (three are those of functionals that match molecular beams, one of them RPBE), the mean absolute error was 0.41 eV (46% of the mean size) in rev-vdW-DF2, 0.50 (55%) in r²SCAN+rVV10, 0.35 (39%) in optB88-vdW and 0.16 (18%) in RPBE. On average rev-vdW-DF2 put the 7 from the gas 0.56 eV (77%) too low, the 5 splittings on the surface 0.29 eV (31%) too low and the 3 recombinations 0.28 eV (22%) too high. In rev-vdW-DF2, 29 differences between them of over 0.2 eV (0.87 on average) were 58% off, and 86% had the right sign. So rev-vdW-DF2 missed our pass mark (0.2 eV and 25%, with differences under 50% off and 85% right in sign). RPBE met it. Trends between faces are barely tested. No measured case had a halogen, a precursor or a large ligand, or was on Mo or a silicide.", "In all 26 whole reactions that were checked against tabulated enthalpies (of metal halides, carbonyls and RuO₄), all four methods put the way from the gaseous precursor to the film too far uphill, by a mean 1.6 to 1.9 eV a molecule (47% to 57% of the mean size). Their spread doesn't show this error, and how it's shared among the steps is unknown.", "That check is of clean faces. Among spectators only two values were checked, water's binding among O on Ru and CO's barrier to burning among O on Rh (with 0.44 of a layer, against the measured 0.5), and the mean absolute error was 0.18 eV (20% of the mean size) in rev-vdW-DF2, 0.33 (37%) in r²SCAN+rVV10, 0.18 (21%) in optB88-vdW and 0.27 (30%) in RPBE. These are too few for a pass.", "A lower arrangement may exist. A fragment that is no step's reactant has seldom had such a start.", "Of 161 random states and tops on covered faces, a search twice as long from another seed found one lower by over 0.1 eV for 29 (18%), by 1.12 eV at most, and only a higher one for 25. It found one for 1 of the 2 that had none.", "In 14 random cases with no spin in the narrower cells, VASP's r²SCAN+rVV10 gave the saddles' heights over their two ends within 0.008 eV of this program's on average (1.0% of their mean size), and 0.04 eV at worst."], "outcome": "On the lowest proposed path DFT couldn't converge this step's saddle, so the barrier is only an estimate, which may be too high or too low. The top is no stationary point: DFT relaxed it with its reacting coordinates held where PET-MAD's path was highest, and with springs on any other bond within the adsorbate that was about to part. ", "top_above_the_reactants_eV": {"clean": {"r²SCAN+rVV10": 1.11, "RPBE": 0.94}}, "in_rev-vdW-DF2": {"apart": {"RuCl4*": "Ru to 1 Si; Cl to 1 Si (×4)", "Si*": "Si to 1 Ru and 3 Si"}, "at_the_top": {"bonds_to_the_slab_Å": {"Ru1–Si(l)": [2.26, 2.31], "Cl3–Si(l)": [2.24], "Cl4–Si(l)": [2.19], "Si6–Si(l)": [2.44, 2.45, 2.52], "Si6–Ru(s)": [2.54, 2.59]}, "own_bonds_Å": {"Ru1–Cl2": 2.39, "Ru1–Cl3": 2.41, "Ru1–Cl4": 2.42, "Cl5–Si6": 2.25}, "bader_charge_e": -1.7, "bader_charges_e": {"Ru1": -0.05, "Cl2": -0.49, "Cl3": -0.6, "Cl4": -0.62, "Cl5": -0.64, "Si6": 0.7}, "work_function_eV": {"the_layer_alone": 5.14, "with_it": 5.39}, "moment_of_the_cell_μB": 0.41, "wavenumbers_cm-1": "98i 41 61 79 85 94 130 132 147 183 189 223 236 248 253 263 270 328"}}, "notes": ["The equation's Si* is a further atom on the whole layer, which is often bound more weakly than the layer's own, and its coverage isn't the layer's. Handing the same piece to the layer's own atoms is another step, the plain splitting."], "doubts": ["Some of these results are doubtful; see the notes after them."], "notes_on_the_results": {"doubts": ["On PET-MAD 14 of 112 starts of RuCl4* broke up, so it may split as it lands. Its state is only the lowest that stayed whole.", "On PET-MAD 47 of 112 starts of RuCl4* on the clean face broke up, so it may split as it lands. Its state is only the lowest that stayed whole.", "The top moves an atom of the slab or the layer by 1.21 Å, so it doesn't simply lie on the face as that was cut."]}, "run_times": ["a search for a fragment's layers with the learned potential PET-MAD (86 atoms): 1,168 s on 16 vCPUs (AMD EPYC).", "anneals by molecular dynamics, and relaxations with a learned potential, and not DFT (76 atoms): 113 s on one shared H100.", "relaxations with a learned potential, and not DFT (76 atoms): 2 s on one shared H100.", "rev-vdW-DF2 relaxation of a slab in our DFT code, 5 runs (76 atoms): 38 to 140 s each on 16 vCPUs (AMD EPYC, Intel Xeon).", "rev-vdW-DF2 single point on a slab in our DFT code, with a search for lower electronic states, 4 runs (76 to 82 atoms): 16 to 1,451 s each on 16 vCPUs (AMD EPYC, Intel Xeon).", "a search for a fragment's poses with the learned potential PET-MAD (81 atoms): 1,362 s on 16 vCPUs (AMD EPYC).", "a search for a step's saddles with the learned potential PET-MAD (82 atoms): 1,674 s on 16 vCPUs (AMD EPYC).", "rev-vdW-DF2 search for a saddle and its ends in our DFT code, with the learned potential PET-MAD choosing the steps (82 atoms): 14,798 s on 16 vCPUs (Intel Xeon).", "r²SCAN+rVV10 single point on a slab in our DFT code, with a search for lower electronic states, 2 runs (76 to 82 atoms): 120 to 635 s each on 16 vCPUs (AMD EPYC, Intel Xeon).", "optB88-vdW single point on a slab in our DFT code, with a search for lower electronic states, 2 runs (76 to 82 atoms): 33 to 1,087 s each on 16 vCPUs (AMD EPYC, Intel Xeon).", "RPBE single point on a slab in our DFT code, with a search for lower electronic states, 2 runs (76 to 82 atoms): 46 to 850 s each on 16 vCPUs (AMD EPYC, Intel Xeon).", "rev-vdW-DF2 force constants of an adsorbate by finite differences in our DFT code (82 atoms): 2,620 s on 16 vCPUs (Intel Xeon)."]}